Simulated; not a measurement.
{"defect": "a vacancy of O", "passivant": "NH", "place": "0.7 Å into the amorphous SiO₂ from interface 2, the C face, (000-1), of 4H-SiC under SiO₂", "stack": "SiO₂ on the polar faces of 4H-SiC", "series": ["the passivants of one O vacancy (at O256, a vacancy of O) in a stack of SiO₂ on the polar faces of 4H-SiC, by the passivant"], "model": "The clean cell has 282 atoms and is 11.1 × 11.1 Å in the plane. It repeats 15 Å of 4H-SiC and 11 Å of amorphous SiO₂, with no vacuum. In the plane the 4H-SiC has r²SCAN's lattice constant (a = 3.078 Å). The film is one small, fully bonded network of about 2.2 g/cm³, which stands in for the glass. Interface 1 has 11 Si–O bonds to the film, with one C adatom on three Si. Interface 2 has eight C–Si and three C–O bonds to the film. The cell is one of 48 networks that were annealed by switching bonds under a model of springs, with eight H atoms on chosen sorts of site. The learned potential PET-MAD relaxed the lowest, and r²SCAN chose among eight for a low energy, a clean gap, a small field in the channel and a usual density. The cell was aged until 47 anneals and pushes with PET-MAD proposed nothing that r²SCAN put 0.01 eV lower. r²SCAN then relaxed its atoms and its period. A real interface has many local structures, and this is only one.", "method": "Plane-wave PAW DFT in our DFT code, with waves that fade out about a cutoff of 510 eV and end at 561, the one k-point (¼, ¼, ¼) and 0.01 eV of Gaussian smearing. The meta-GGA r²SCAN and the screened hybrid HSE06 each relaxed all the atoms, at a fixed lattice. The learned potential PET-MAD, which knows no charge, relaxed 48 starts of the bare defect and 80 with the passivant, and proposed their forms. Rough neutral single points, and then the relaxed states' orbitals, suggested which charges could be stable with the Fermi level between about -1.6 and 4.7 eV on HSE06's scale below. No charge past ±4 was tried, nor past ±2 in a cell that differs from the clean one only by an O atom or an added H. r²SCAN relaxed the likeliest forms, and any that were built by rule, with the charge +2, +1, 0, −1 or −2 when bare and +4, +3, +2, +1, 0, −1 or −2 with the passivant. In each charge that the bare defect or the passivated one held, it also relaxed any new form among the lowest two that another learned potential found from those forms and 32 or more distortions. For the bare and the passivated defect that search had two rounds, whose starts and forms are counted together, repeats included. The second had more and other distortions, and handed up to twice as many forms to r²SCAN. HSE06 relaxed the lowest of them, and further starts. Each charge's lowest state was then solved again with a free spin and a search for lower electronic states. A charge counts only if it stays at the defect, and its periodic images are removed by this study's own solution of Komsa and Pasquarello's model for layered dielectrics. The single points are only of the charges that HSE06 holds. So small a cell can't show a shallow level. A layer's band edges are calculated apart, in the same functional on a k-mesh, and lined up by the potential at its inner atoms. They are the bulk material's, and lack a thin layer's confinement, though a monolayer's are those of the lone sheet. A crystal's have r²SCAN's shift from spin–orbit coupling, which nothing else has, and a glass's lie in the tails of its bands. No energy has vibrations or temperature.", "known_errors": "Against 10 measured activation energies of H₂'s reaction with dangling bonds and of the H's loss, with zero-point terms, HSE06 was 0.35 eV off on average (16% of their size). That missed our marks, but beat predicting no change between like cases. The others' mean misses were: HISS 0.36 eV (17%), r²SCAN 0.39 eV (18%). At the Si and Ge of a channel, its barriers counted from H₂ in the gas were on average 0.33 eV too low (21%), and its energies to free an H atom 0.48 eV too high (18%). Some of the measured barriers count from H₂ dissolved in the oxide, which could move that first error by 0.1 eV (6%) either way. Those are all in Si, SiGe, SiC or SiO₂, and no other material's, passivant's or step's energy was checked. r²SCAN's anharmonic X–H stretches were on average 2.6% from 12 measured ones, some of them on free surfaces. That failed our check, as it did no better between like cases than predicting no change. Against 10 measured levels of dangling bonds at Si and SiC under SiO₂, HSE06 was 0.58 eV off on average (28% of the gap). That failed our check, as it did no better between like cases than predicting no change. On Si its +1/0 levels were on average 0.31 eV too low (28%), and its 0/−1 levels 0.13 eV too high (12%). On SiC those of a C adatom over a second-layer C, which may not be the measured centre, were 2.01 eV too high (62%). On the hollow site, which was tried afterwards, its +1/0 level was 0.43 eV too low (13%), and its 0/−1 level 0.92 eV too high (28%). Against 46 measured levels of main-group defects in bulk crystals, placed in the middle of such stacks' channels, HSE06 gave a value for 43, and was 0.13 eV off on average (7% of the gap). That missed our marks, but beat predicting no change between like cases. Against 24 measured levels of transition metals placed likewise, HSE06 was 0.18 eV off on average (13% of the gap). That passed our check. Against 9 measured levels in insulators, which are less surely assigned, HSE06 gave a value for 7, and was 0.54 eV off on average (8% of the insulator's calculated gap), mostly too low. That missed our marks, but beat predicting no change between like cases. Against 36 measured valence offsets at insulators, HSE06 was 0.73 eV off on average (36% of their size), mostly too low. That missed our marks, but beat predicting no change between like cases. HSE06's isotropic hyperfine couplings were a median of 22% from 9 measured ones. That missed our marks, but beat predicting no change between like cases. This stack's HSE06 barrier for holes from 4H-SiC into amorphous SiO₂, at its (0001) face, is 0.64 eV (23%) under the median of 4 laboratories' measurements, which span 1.1 eV. This stack's HSE06 barrier for electrons from the valence edge of 4H-SiC into amorphous SiO₂, at its (0001) face, is 0.72 eV (12%) under one laboratory's measurement. A 4×4 k-mesh moved r²SCAN's formation energies of seven defects by up to 0.03 eV (about 1%) in a stack on Si that is 12 Å wide, and a Si vacancy's by 0.18 eV (about 5%) in one of 11 Å. The search for forms had one round unless the method says two, and it can miss a lower one, above all in a glass. After one round, a harder search put some charge over 0.1 eV lower in r²SCAN in 18 of 70 random defects, by 0.55 eV on average (19% of those formation energies) and up to 1.3. After two, a third round did so in 8 of 50 others, by 0.47 eV on average (23% of those formation energies) and up to 1.0. A state with fewer than two unpaired electrons had our DFT code's light search for lower electronic states, and its standard one lowered none of 180 such states. In 139 defects, VASP's r²SCAN levels on the same structures differed by 0.02 eV on average (0.8% of the first layer's HSE06 gap). In 73 cases drawn at random, a wider search from another seed found a passivated form over 0.1 eV lower in r²SCAN for 21, by up to 3.44 eV (74% of its binding energy). In 69 cases, VASP's r²SCAN binding energy on the same structures differed by 0.03 eV on average (0.5%).", "notes": ["In HSE06's charge +2 the group has come apart, as H284 has left it.", "At a level outside the gap of 4H-SiC, one of the two charges would in time give its carrier to those bands. It stays at the defect here, since this thin cell's gap is wider or its own atoms hold it.", "Bare: In HSE06's charge −2 one of the stack's own H atoms has left its bond (C2–H187), which makes another defect. Its energy and levels include that reaction.", "Bare: The defect may have further levels in its own layer's wider gap, since a charge whose orbital lies in the bands of 4H-SiC can't be kept on it here.", "With the passivant: In charge −1 the atoms ended in different forms in HSE06 and r²SCAN, so part of their difference is one of structure.", "With the passivant: In HSE06's charge −1 and −2 the defect's rebonding has left C32 short of a bond, about 4 Å away and 3.3 Å into the 4H-SiC from interface 2, the C face, (000-1), of 4H-SiC under SiO₂. A carrier on such an atom counts as staying at the defect, but the place given and the model of the images don't follow it there. ", "With the passivant: The defect may have further levels in its own layer's wider gap, since a charge whose orbital lies in the bands of 4H-SiC can't be kept on it here."], "conventions": "Edges, levels and orbitals count from each functional's own valence edge of 4H-SiC, where that layer comes nearest to the bare defect. A built-in field makes that edge vary with depth, which moves any energy that changes the charge. A binding energy is what it takes to remove the passivant, and a reaction energy is negative where passivation gives energy off. An energy at an edge or at mid-gap has the Fermi level there in 4H-SiC, and each defect in its lowest held charge. Atoms keep their numbers in the clean stack, added ones follow those, and z runs across the layers. Each near atom is at its periodic image nearest the defect, so a bond may cross the cell's edge. An IAO charge is an atom's charge in our DFT code's intrinsic atomic orbitals.", "band_edges_eV": {"HSE06": {"4H-SiC": {"valence": 0.0, "conduction": 3.13}, "amorphous SiO₂": {"valence": -2.32, "conduction": 5.15}}, "HISS": {"4H-SiC": {"valence": 0.0, "conduction": 3.67}, "amorphous SiO₂": {"valence": -2.64, "conduction": 5.91}}, "TASK": {"4H-SiC": {"valence": 0.0, "conduction": 2.96}, "amorphous SiO₂": {"valence": -2.08, "conduction": 6.42}}, "r²SCAN": {"4H-SiC": {"valence": 0.0, "conduction": 2.6}, "amorphous SiO₂": {"valence": -1.89, "conduction": 4.48}}, "G₀W₀ from HSE06, in the bulk crystal, on HSE06's scale, with no like correction to the defect's levels": {"known_error": "G₀W₀'s edges aren't shown to be better than the hybrids'. It has no vertex terms or vibrations, its gap of Si is 1.41 eV, or 26% over the 1.12 measured at room temperature, and a start from r²SCAN made seven crystals' gaps 6 to 15% narrower.", "4H-SiC": {"valence": -0.68, "conduction": 3.01}}}, "binding_energy_eV": {"against a free NH radical": {"with both in charge +1": {"HSE06": 5.91, "HISS": 5.8, "r²SCAN": 5.95}, "with both in charge 0": {"HSE06": 4.9, "HISS": 5.0, "r²SCAN": 4.96}, "with both in charge −1": {"HSE06": 4.46, "HISS": 4.69, "r²SCAN": 4.63}, "with both in charge −2": {"HSE06": 4.74, "HISS": 4.87, "r²SCAN": 4.82}, "at the valence edge": {"HSE06": 5.25, "HISS": 5.54, "r²SCAN": 5.02}, "at mid-gap": {"HSE06": 4.9, "HISS": 5.0, "r²SCAN": 4.96}, "at the conduction edge": {"HSE06": 4.9, "HISS": 5.0, "r²SCAN": 4.96}}}, "reaction_energy_at_mid-gap_eV": {"exchanging atoms with N₂ molecules and H₂ molecules": {"HSE06": -1.43, "HISS": -1.69, "r²SCAN": -1.5}, "from NH₃, giving off H₂": {"HSE06": -0.32, "HISS": -0.47, "r²SCAN": -0.51}}, "effect on the gap of 4H-SiC": {"bare, it is neutral across the gap; with the passivant, it has a deep level in the gap": ["HSE06", "HISS", "TASK", "r²SCAN"]}, "lowest_held_charges_as_the_Fermi_level_rises_through_that_gap": {"bare": {"HSE06": ["0"], "HISS": ["0"], "TASK": ["0"], "r²SCAN": ["0"]}, "passivated": {"HSE06": ["+1", "0"], "HISS": ["+1", "0"], "TASK": ["+1", "0"], "r²SCAN": ["+1", "0"]}}, "charge_transition_levels_eV": {"bare": {"+1/0": {"HSE06": -0.66, "HISS": -0.26, "TASK": -0.74, "r²SCAN": -0.93}, "0/−1, which are never the lowest together in HSE06": {"HSE06": 3.97, "HISS": 4.42, "TASK": 3.55, "r²SCAN": 3.38}, "0/−2": {"HSE06": 3.61, "HISS": 4.0, "TASK": 3.09, "r²SCAN": 3.09}, "−1/−2, which are never the lowest together in HSE06": {"HSE06": 3.26, "HISS": 3.58, "TASK": 2.63, "r²SCAN": 2.79}}, "passivated": {"+2/+1": {"HSE06": -1.35, "HISS": -1.15, "TASK": -1.9, "r²SCAN": -1.85}, "+1/0": {"HSE06": 0.36, "HISS": 0.54, "TASK": 0.04, "r²SCAN": 0.06}, "0/−1, which are never the lowest together in HSE06": {"HSE06": 4.41, "HISS": 4.73, "TASK": 3.8, "r²SCAN": 3.71}, "0/−2": {"HSE06": 3.69, "HISS": 4.07, "TASK": 3.23, "r²SCAN": 3.16}, "−1/−2, which are never the lowest together in HSE06": {"HSE06": 2.98, "HISS": 3.4, "TASK": 2.65, "r²SCAN": 2.6}}}, "agreement_of_the_functionals": {"spread_of_the_binding_energy_at_mid-gap": "0.10 eV, or 2% of HSE06's binding energy", "all_give_the_reaction_with_the_elements_one_sign": true}, "bare_at_mid-gap_in_HSE06": [{"charge": "0", "net_spin_moment_mu_B": 0, "atoms": [{"atom": "C3", "bonds_angstrom": {"Si17": 1.899, "Si18": 1.903, "Si20": 1.98, "Si214": 2.029}, "bond_angles_degrees": [93.6, 102.2, 104.2, 104.6, 107.6, 140.9], "iao_charge": -1.04, "iao_charge_in_the_clean_stack": -0.56}, {"atom": "Si214", "bonds_angstrom": {"O261": 1.603, "O271": 1.64, "O242": 1.66, "C3": 2.029}, "bond_angles_degrees": [101.3, 102.5, 103.0, 105.5, 119.4, 122.0], "iao_charge": 1.62, "iao_charge_in_the_clean_stack": 1.79}], "distances_across_the_defect_angstrom": {"C3–Si214": 2.03}, "new_bonds_angstrom": {"C3–Si214": 2.03}, "largest_move_of_a_host_atom_angstrom": {"within 5 Å": 0.52, "beyond": 0.2}, "included_correction_for_periodic_images_eV": 0.0}], "passivated_in_HSE06": [{"charge": "+2", "net_spin_moment_mu_B": 0, "atoms": [{"atom": "N283", "bonds_angstrom": {"C3": 1.315, "Si214": 1.803, "Si17": 2.169}, "bond_angles_degrees": [77.4, 121.9, 122.7], "iao_charge": -0.56}, {"atom": "H284", "bonds_angstrom": {"O260": 0.969}, "iao_charge": 0.45}], "new_bonds_angstrom": {"C3–N283": 1.31, "Si17–N283": 2.17, "Si214–N283": 1.8, "O260–H284": 0.97}, "largest_move_of_a_host_atom_angstrom": {"within 5 Å": 0.28, "beyond": 0.08}, "localised_orbitals": [{"eV": 1.21, "spin": "both", "filling": 0.0, "share_on_the_near_atoms": 0.77, "largest_shares": {"N283": 0.29, "C3": 0.29, "Si17": 0.07, "C32": 0.06}}], "included_correction_for_periodic_images_eV": 0.53}, {"charge": "+1", "net_spin_moment_mu_B": 1, "atoms": [{"atom": "N283", "bonds_angstrom": {"H284": 1.019, "C3": 1.393, "Si214": 1.795}, "bond_angles_degrees": [115.6, 116.4, 127.5], "iao_charge": -0.49}, {"atom": "H284", "bonds_angstrom": {"N283": 1.019}, "iao_charge": 0.32}], "new_bonds_angstrom": {"C3–N283": 1.39, "Si214–N283": 1.8, "N283–H284": 1.02}, "largest_move_of_a_host_atom_angstrom": {"within 5 Å": 0.1, "beyond": 0.02}, "hirshfeld_spins": {"N283": 0.39, "C3": 0.2, "Si17": 0.1}, "hyperfine_couplings_MHz": [{"atom": "Si17", "isotope": "Si-29", "isotropic": -79.3, "principal_values": [-114.6, -62.4, -60.7]}, {"atom": "N283", "isotope": "N-14", "isotropic": 22.3, "principal_values": [-2.5, -2.4, 71.8]}, {"atom": "H284", "isotope": "H-1", "isotropic": -35.1, "principal_values": [-63.9, -39.9, -1.5]}, {"atom": "C3", "isotope": "C-13", "isotropic": -3.1, "principal_values": [-27.8, -25.7, 44.1]}], "localised_orbitals": [{"eV": 0.7, "spin": "down", "filling": 0.0, "share_on_the_near_atoms": 0.81, "largest_shares": {"N283": 0.33, "C3": 0.2, "Si17": 0.1}}], "included_correction_for_periodic_images_eV": 0.13}, {"charge": "0", "net_spin_moment_mu_B": 0, "atoms": [{"atom": "N283", "bonds_angstrom": {"H284": 1.006, "C3": 1.475, "Si214": 1.707}, "bond_angles_degrees": [114.3, 117.9, 127.2], "iao_charge": -0.77}, {"atom": "H284", "bonds_angstrom": {"N283": 1.006}, "iao_charge": 0.29}], "new_bonds_angstrom": {"C3–N283": 1.48, "Si214–N283": 1.71, "N283–H284": 1.01}, "largest_move_of_a_host_atom_angstrom": {"within 5 Å": 0.08, "beyond": 0.02}, "localised_orbitals": [{"eV": 0.1, "spin": "both", "filling": 1.0, "share_on_the_near_atoms": 0.67, "largest_shares": {"N283": 0.28, "C3": 0.15, "Si17": 0.06}}], "included_correction_for_periodic_images_eV": 0.0, "near_atoms_angstrom": {"H284": [0.41, -0.13, -0.26], "N283": [-0.41, 0.13, 0.26], "C3": [-0.15, 0.43, 1.68], "Si214": [-1.86, 0.37, -0.6], "O275": [2.16, -0.02, -1.52], "H187": [0.65, -2.5, 0.62], "Si17": [-0.54, -1.28, 2.33], "O261": [-1.48, 1.29, -1.88], "O273": [0.8, 2.43, -1.01], "Si20": [1.6, 0.99, 2.14], "O260": [0.08, -1.26, -2.57], "O242": [-2.67, -1.03, -0.95], "C2": [0.74, -2.49, 1.71], "O271": [-2.87, 1.27, 0.31], "Si212": [1.33, -0.24, -2.89], "Si18": [-1.36, 1.71, 2.37], "C7": [2.91, -0.23, 1.45], "C13": [-2.23, -1.82, 1.74], "Si195": [3.35, -0.32, -0.43]}}, {"charge": "−1", "net_spin_moment_mu_B": 1, "atoms": [{"atom": "N283", "bonds_angstrom": {"H284": 1.009, "Si214": 1.698, "Si17": 1.761}, "bond_angles_degrees": [112.6, 118.3, 121.3], "iao_charge": -1.08}, {"atom": "H284", "bonds_angstrom": {"N283": 1.009}, "iao_charge": 0.31}, {"atom": "C3", "bonds_angstrom": {"Si18": 1.809, "Si20": 1.81, "Si17": 1.815}, "bond_angles_degrees": [117.1, 121.0, 121.6], "iao_charge": -0.9, "iao_charge_in_the_clean_stack": -0.56}, {"atom": "Si17", "bonds_angstrom": {"N283": 1.761, "C3": 1.815, "C2": 1.871, "C13": 1.887}, "bond_angles_degrees": [90.3, 97.0, 105.3, 114.6, 118.4, 122.1], "iao_charge": 1.21, "iao_charge_in_the_clean_stack": 1.08}, {"atom": "C32", "bonds_angstrom": {"Si46": 1.82, "Si58": 1.821, "Si48": 1.822}, "bond_angles_degrees": [110.5, 111.1, 111.4], "iao_charge": -1.14, "iao_charge_in_the_clean_stack": -1.07}], "new_bonds_angstrom": {"Si17–N283": 1.76, "Si214–N283": 1.7, "N283–H284": 1.01}, "broken_bonds_angstrom": {"Si17–C32": 2.73}, "largest_move_of_a_host_atom_angstrom": {"within 5 Å": 0.83, "beyond": 0.2}, "hirshfeld_spins": {"C3": 0.54}, "hyperfine_couplings_MHz": [{"atom": "C3", "isotope": "C-13", "isotropic": 62.1, "principal_values": [-1.9, -1.8, 190.0]}, {"atom": "C32", "isotope": "C-13", "isotropic": 52.0, "principal_values": [44.3, 44.7, 67.0]}, {"atom": "Si20", "isotope": "Si-29", "isotropic": 35.0, "principal_values": [34.3, 34.5, 36.2]}, {"atom": "Si18", "isotope": "Si-29", "isotropic": 32.1, "principal_values": [30.9, 31.8, 33.5]}], "localised_orbitals": [{"eV": 0.53, "spin": "up", "filling": 1.0, "share_on_the_near_atoms": 0.49, "largest_shares": {"N283": 0.18, "C32": 0.17, "C3": 0.16, "C13": 0.03}}, {"eV": 1.43, "spin": "up", "filling": 1.0, "share_on_the_near_atoms": 0.39, "largest_shares": {"C3": 0.29, "C32": 0.28, "N283": 0.05}}, {"eV": 3.66, "spin": "down", "filling": 0.0, "share_on_the_near_atoms": 0.57, "largest_shares": {"C3": 0.47}}], "included_correction_for_periodic_images_eV": 0.0}, {"charge": "−2", "net_spin_moment_mu_B": 0, "atoms": [{"atom": "N283", "bonds_angstrom": {"H284": 1.009, "Si214": 1.706, "Si17": 1.757}, "bond_angles_degrees": [110.9, 112.2, 118.9], "iao_charge": -1.08}, {"atom": "H284", "bonds_angstrom": {"N283": 1.009}, "iao_charge": 0.29}, {"atom": "Si17", "bonds_angstrom": {"N283": 1.757, "C3": 1.777, "C2": 1.892, "C13": 1.925}, "bond_angles_degrees": [95.5, 96.4, 104.8, 111.0, 120.1, 122.0], "iao_charge": 1.21, "iao_charge_in_the_clean_stack": 1.08}, {"atom": "C32", "bonds_angstrom": {"Si46": 1.788, "Si58": 1.802, "Si48": 1.804}, "bond_angles_degrees": [112.1, 112.9, 113.9], "iao_charge": -1.19, "iao_charge_in_the_clean_stack": -1.07}], "new_bonds_angstrom": {"Si17–N283": 1.76, "Si214–N283": 1.71, "N283–H284": 1.01}, "broken_bonds_angstrom": {"Si17–C32": 2.91}, "largest_move_of_a_host_atom_angstrom": {"within 5 Å": 0.94, "beyond": 0.21}, "localised_orbitals": [{"eV": 0.74, "spin": "both", "filling": 1.0, "share_on_the_near_atoms": 0.53, "largest_shares": {"N283": 0.23, "C13": 0.1, "C14": 0.06, "O271": 0.04}}, {"eV": 2.74, "spin": "both", "filling": 1.0, "share_on_the_near_atoms": 0.54, "largest_shares": {"C3": 0.46, "C32": 0.13}}], "included_correction_for_periodic_images_eV": 0.13}], "hydrogen's_vibrations_in_r²SCAN": {"charge": "0", "stretches_with_only_that_bond's_atoms_moving_per_cm": [{"bond": "N283–H284", "length_angstrom": 1.008, "with_H": {"harmonic": 3561, "anharmonic_fundamental": 3404}, "with_D": {"harmonic": 2602, "anharmonic_fundamental": 2518}}]}, "higher_forms_with_the_passivant": {"charge +2": {"r²SCAN": [{"eV_higher": 0.37, "net_spin_moment_mu_B": 0, "new_bonds_angstrom": {"C3–N283": 1.33, "C7–H284": 1.1, "Si17–N283": 2.11, "Si214–N283": 1.81}, "broken_bonds_angstrom": {"C7–Si195": 3.27}}]}, "charge +1": {"r²SCAN": [{"eV_higher": 1.17, "net_spin_moment_mu_B": 1, "new_bonds_angstrom": {"C3–N283": 1.37, "C3–H284": 1.09, "Si18–N283": 1.8, "Si214–N283": 1.8}, "broken_bonds_angstrom": {"C3–Si18": 2.69}}, {"eV_higher": 1.62, "net_spin_moment_mu_B": 1, "new_bonds_angstrom": {"C3–N283": 1.42, "Si214–N283": 1.74, "O260–H284": 0.98}}]}, "charge 0": {"r²SCAN": [{"eV_higher": 1.45, "net_spin_moment_mu_B": 0, "new_bonds_angstrom": {"C3–N283": 1.46, "C3–H284": 1.08, "Si17–N283": 1.73, "Si214–N283": 1.74}, "broken_bonds_angstrom": {"C3–Si17": 2.57}}]}, "charge −2": {"r²SCAN": [{"eV_higher": 0.05, "net_spin_moment_mu_B": 0, "new_bonds_angstrom": {"Si17–N283": 1.77, "Si214–N283": 1.7, "N283–H284": 1.01}, "broken_bonds_angstrom": {"Si17–C32": 2.89}}]}}, "charges_tried_and_not_held_with_the_passivant": {"r²SCAN": {"+4": "a hole lay in the stack's own filled states, wholly or in part", "+3": "a hole lay in the stack's own filled states, wholly or in part"}}, "run_times": ["r²SCAN relaxation in our DFT code, 27 runs (281 to 282 atoms): 48 to 423 s each on 16 vCPUs (AMD EPYC, Intel Xeon).", "search of the defect's forms with the learned potential PET-MAD, 4 runs (281 to 283 atoms): 319 to 1,107 s each on 16 vCPUs (AMD EPYC, Intel Xeon).", "r²SCAN single point with a search for lower states in our DFT code, 7 runs (281 to 282 atoms): 100 to 412 s each on 16 vCPUs (AMD EPYC, Intel Xeon).", "r²SCAN rough single points on the proposed forms in our DFT code, 12 runs (281 to 283 atoms): 48 to 196 s each on 16 vCPUs (AMD EPYC, AMD EPYC 9755, Intel Xeon, Intel Xeon 6975P-C).", "relaxations with a learned potential, and not DFT, 19 runs (281 to 283 atoms): 7 to 19 s each on one shared H100.", "HSE06 relaxation in our DFT code (282 atoms): 221 s on 16 vCPUs (AMD EPYC).", "HSE06 single point with a search for lower states in our DFT code, 6 runs (281 to 282 atoms): 29 to 62 s each on one H200.", "HSE06 relaxation in our DFT code, 5 runs (281 atoms): 13 to 28 s each on one H200.", "HISS single point with a search for lower states in our DFT code, 5 runs (281 to 282 atoms): 44 to 56 s each on one H200.", "TASK single point with a search for lower states in our DFT code, 5 runs (281 to 282 atoms): 84 to 288 s each on 16 vCPUs (AMD EPYC, Intel Xeon).", "r²SCAN relaxation in our DFT code, 38 runs (282 to 283 atoms): 11 to 30 s each on one H100.", "r²SCAN single point with a search for lower states in our DFT code, 5 runs (283 atoms): 11 to 18 s each on one H100.", "HSE06 relaxation in our DFT code, 6 runs (283 atoms): 14 to 32 s each on one H100.", "HSE06 single point with a search for lower states in our DFT code, 5 runs (283 atoms): 31 to 43 s each on one H100.", "HISS single point with a search for lower states in our DFT code, 5 runs (283 atoms): 46 to 53 s each on one H100.", "TASK single point with a search for lower states in our DFT code, 5 runs (283 atoms): 12 to 18 s each on one H100.", "r²SCAN displacements of hydrogen in our DFT code (283 atoms): 357 s on 16 vCPUs (AMD EPYC 9755)."]}